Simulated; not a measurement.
{"formula": "RbEuAsS3", "space_group": "P2_1/c", "property": "magnetic ordering temperature, exchange couplings and magnons", "method": {"name": "r²SCAN+U (U = 5.4 eV on Eu) linear response, with a classical Monte Carlo", "program": "The DFT code and UppASD 6.0.2", "known_error": "It gave 0.5 to 2.9 times the measured one, and came within a quarter for none."}, "notes": ["These values belong to the calculated collinear order, which may well not be the real one, and another order would have others.", "The spins are turned slightly, with all the electrons free to relax, and the energy is mapped on E = −Σ J e·e over pairs of unit vectors, so a positive J favours parallel spins.", "The model leaves out anisotropy, which can hold a collinear order against a small gain.", "The Curie–Weiss temperature is much rougher than an ordering temperature, and can have the wrong sign where couplings compete.", "A coupling's neighbours are the number of such pairs that an atom of its first site has, on average.", "With the same couplings, quantum spins S would have mean-field and Curie–Weiss temperatures (S + 1)/S times as large as these classical ones.", "The model leaves out the spins' dipolar energy, which matters where they order at a few kelvin.", "With a U the couplings and magnons may still be too strong. Classical spins order too low, which can hide that in the temperature.", "The remaining notes are on the crystal's structure and ground state.", "r²SCAN can make the volume of a compound of divalent Eu 5% too small.", "r²SCAN puts europium's filled 4f states too high, so the real gap may be much wider than r²SCAN's.", "r²SCAN+rVV10 can choose the wrong magnetic order, or give one to a crystal that really has none."], "caution": "Some of these results are doubtful; see the notes after them.", "structure": {"cell": {"a": 9.066, "b": 8.265, "c": 8.678, "beta": 105.01}, "sites": [["Rb", "4e", 0.0928, 0.0725, 0.2245], ["Eu", "4e", 0.4352, 0.7175, 0.467], ["As", "4e", 0.2742, 0.0499, 0.6455], ["S", "4e", 0.166, 0.6907, 0.072], ["S", "4e", 0.2521, 0.0859, 0.8946], ["S", "4e", 0.4708, 0.0181, 0.2821]], "relaxed_in": "r²SCAN+rVV10", "starting_structure": "a measured one from the Crystallography Open Database"}, "values": {"curie_temperature_K": null, "mean_field_temperature_K": null, "curie_weiss_temperature_K": 1.7, "model_keeps_the_order": false, "magnon_bandwidth_meV": null, "mean_spins_with_what_they_induce_μB": {"Eu": 7.0}, "chief_couplings": [{"pair": "Eu–Eu", "distance_Å": 3.78, "neighbours": 1, "J_meV": 1.54}, {"pair": "Eu–Eu", "distance_Å": 4.37, "neighbours": 2, "J_meV": 0.12}, {"pair": "Eu–Eu", "distance_Å": 4.81, "neighbours": 1, "J_meV": 0.08}, {"pair": "Eu–Eu", "distance_Å": 5.91, "neighbours": 2, "J_meV": -0.56}, {"pair": "Eu–Eu", "distance_Å": 6.29, "neighbours": 2, "J_meV": -0.18}]}, "ground_state": {"method": "r²SCAN+rVV10", "program": "dft", "energy_above_hull_meV_per_atom": 12, "magnetic_order": "ferromagnetic", "kind_of_order_is_decided_in_this_method": false}, "notes_on_the_results": {"notes": ["Europium's couplings are weak, so they can be sensitive to the PAW data, to the U, and to the orbitals on which that acts, which here are orthogonalised pseudo-atomic ones.", "In this calculation it is an insulator.", "All of one atom's couplings add up to: Eu +0.43 meV. The model fades them out between 7 and 14 Å, and each sum is of the faded ones, though the chief couplings are given whole.", "Cooled in UppASD, the model ends in another collinear order, 1.2 meV per spin below this order. That gain is 85.0% of the cooled state's energy. In that state the Eu–Eu pairs at 5.91 Å that are parallel in this order have a mean cosine of −1.00, and the Eu–Eu pairs at 6.29 Å that are parallel in this order have a mean cosine of −1.00.", "In a classical Monte Carlo (UppASD) the cooled state orders at 4.1 K, against 11 K in mean field. Since that state isn't the collinear order that was calculated, neither of its temperatures is given as a value. Couplings from small turns may not hold so far from the calculated order, so they suggest only that turning some spins would lower it. In one direction its order has next to no stiffness, since its layers or chains are hardly coupled or since couplings cancel, and a lone layer or chain of such spins never quite orders. So the Monte Carlo's figure is only an estimate: the temperature at which the order spreads across the finite sample that was simulated, or across one of its layers. Whether and where the real crystal orders would depend on its anisotropy and on quantum fluctuations, which are left out.", "The response is on a k-mesh of 30 points, with a smearing of 0.05 eV.", "The remaining notes are on the crystal's structure and ground state.", "The magnetic order is undecided, since the lowest states are too close to rank with confidence."]}, "run_times": {"this_property": ["r²SCAN+U single point (24 atoms, 24 k-points, spin-polarised, light settings): 20 s on 16 vCPUs (AMD EPYC).", "r²SCAN+U single point with exchange couplings (24 atoms, 30 k-points, spin-polarised): 8.3 min on 16 vCPUs (Intel Xeon).", "UppASD, classical Heisenberg Monte Carlo temperature scan with the model's ground state (4 spins and 156 couplings per cell, supercells of some thousands of spins): 4.3 min on 2 vCPUs (AMD EPYC).", "Together these used 2.5 vCPU-hours."]}}